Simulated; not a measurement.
{"formula": "SrCPH6I3", "space_group": "Pm", "property": "orbital make-up of the electronic states", "method": {"name": "r²SCAN, with Löwdin's projections of the states", "program": "our DFT code", "known_error": "In our tests on 61 crystals, our DFT code and VASP agreed within 0.05 eV on a centre and 1 point on a share nine times in ten, but another choice of orbitals often changes a share by 10 to 60% of itself, and typically moves a centre by 0.1 eV, or by 0.3 for an early metal's d and 0.7 for a metal's p."}, "notes": ["Our DFT code projects the states on free atoms' orbitals, made orthogonal by Löwdin's method, and our own script averages over energy, so counts and shares are approximate.", "A shell's centre is the mean energy of the middle 80% of its filled states, over all its element's atoms, and its marks are the means around their 10% and 90% points. Its count includes its share of the bonds, so a formally empty shell has one too.", "Energies are from the valence-band top, and states are counted down to −12 eV, or −17 for C 2p, P 3p and I 5p. A shell may have gaps between its marks, so its centre is a mean and needn't be a level. Weight in a distant band can pull a mark far out, and the centre too.", "The shares of the highest filled and the lowest empty state are means over any states that are degenerate with them. Those within 0.3 eV can differ, since a flatter band nearby can outweigh that state.", "The empty d shell of Sr is projected on for the shares, and not for the counts.", "The d shell of Sr is wide enough to take in part of the neighbours' states, so its weight in the filled states can be too high.", "These states are calculated without spin–orbit coupling, which would split I 5p.", "The remaining notes are on the crystal's structure and ground state.", "The gap in r²SCAN is typically 20 to 30% too narrow, by our tests.", "With spin–orbit coupling a gap in r²SCAN is usually too narrow, so it needn't be nearer the real one than the gap without."], "caution": "Some of these results are doubtful; see the notes after them.", "values": {"filled_shells": {"C 2p": {"electrons_per_atom": 3.6, "centre_eV": null, "lower_mark_eV": null, "upper_mark_eV": -4.8}, "P 3p": {"electrons_per_atom": 2.9, "centre_eV": null, "lower_mark_eV": null, "upper_mark_eV": -4.7}, "H 1s": {"electrons_per_atom": 0.7, "centre_eV": -6.15, "lower_mark_eV": -11.3, "upper_mark_eV": -4.8}, "I 5p": {"electrons_per_atom": 5.8, "centre_eV": -0.93, "lower_mark_eV": -1.7, "upper_mark_eV": -0.3}}, "shares_within_0.3_eV_of_the_valence_band_top_percent": {"I 5p": 98, "Sr 4d": 1, "the rest": 1}, "shares_within_0.3_eV_of_the_conduction_band_bottom_percent": {"Sr 4d": 27, "H 1s": 16, "P 3p": 13, "I 5p": 2, "the rest": 42}, "shares_of_the_highest_filled_state_percent": {"I 5p": 99}, "shares_of_the_lowest_empty_state_percent": {"Sr 4d": 26, "H 1s": 16, "P 3p": 11, "I 5p": 1, "the rest": 46}}, "structure": {"cell": {"a": 6.52, "b": 6.556, "c": 6.51, "beta": 93.92}, "sites": [["Sr", "1a", 0, 0, 0], ["C", "1b", 0.408, 0.5, 0.5825], ["P", "1b", 0.5967, 0.5, 0.3965], ["H", "1b", 0.4861, 0.5, 0.736], ["H", "1b", 0.5039, 0.5, 0.1968], ["H", "2c", 0.3128, 0.3638, 0.5621], ["H", "2c", 0.7231, 0.327, 0.419], ["I", "1a", 0.011, 0, 0.5025], ["I", "1a", 0.5001, 0, 0.0266], ["I", "1b", 0.9802, 0.5, 0.0019]], "relaxed_in": "r²SCAN", "starting_structure": "a calculated one from the Alexandria database"}, "ground_state": {"method": "r²SCAN", "program": "our DFT code", "energy_above_hull_meV_per_atom": 1, "magnetic_order": "none"}, "notes_on_the_results": {"notes": ["Part of C 2p lies far down, among the s bands, which pull its lower mark down to −7.2 eV, and can pull its centre too, which comes out at −5.37 eV, so neither is given as a value.", "Part of P 3p lies far down, among the s bands, which pull its lower mark down to −8.3 eV, and can pull its centre too, which comes out at −5.93 eV, so neither is given as a value.", "The rest of the states lies in shells that aren't named, such as most elements' outer s, or in no orbital, as between the atoms. At the conduction-band bottom it is so large that the named shells are a poor description. Most metals' empty p shells aren't projected on, so their neighbours' counts and shares take in part of that weight."]}, "run_times": {"this_property": ["Our DFT code, r²SCAN single point with density of states, 2 runs (12 atoms, 4×4×4 k-mesh, 9×9×9 k-mesh for the density of states): 49 to 72 s each on 16 vCPUs (Intel Xeon).", "Of these, the runs added for the analysis of the shells (methods run: r²SCAN) used 13 vCPU-minutes.", "Of these, the runs added for the analysis of the band edges (methods run: r²SCAN) used 19 vCPU-minutes.", "A calculation may also rest on runs that weren't added for it."]}}